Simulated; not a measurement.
{"formula": "MnCo5Al4", "space_group": "P4/mmm", "property": "electric field gradients and quadrupole couplings", "method": {"name": "r²SCAN", "program": "dft", "known_error": "In our tests on 74 crystals, none a known magnet or with a U, 83 quadrupole couplings lay typically 10% from the measured ones, but small ones can be far off, and in four salts with nearly degenerate d orbitals Fe's Mössbauer splittings were mostly 1.6 to 3 times too large."}, "notes": ["The gradients are for atoms at rest. Vzz is the tensor's principal value of largest size. A coupling is the size of eQVzz/h, for the isotope's tabulated quadrupole moment Q (Stone, IAEA, INDC(NDS)-0833, 2021). A site's number counts its element's sites in the structure's order.", "The gradients are those of the magnetic state, whose order, uneven filling of the orbitals or slight distortion can give a site a gradient or an asymmetry that the structure's symmetry forbids. Where it makes a site's atoms differ, the largest is given. An NQR line leaves out the hyperfine field of that order, which would split it.", "The remaining notes are on the crystal's structure and ground state.", "r²SCAN puts the magnetic metals Cr, Fe and Co too low in energy beside many of their compounds, so one that has been made can seem unstable, most of all where that element is among its competing phases.", "r²SCAN can give a metal moments that are too large, or that the real one lacks, and can choose the wrong order."], "caution": "Some of these results are doubtful; see the notes after them.", "structure": {"cell": {"a": 2.844, "c": 14.126}, "sites": [["Mn", "1a", 0, 0, 0], ["Co", "1d", 0.5, 0.5, 0.5], ["Co", "2h", 0.5, 0.5, 0.1012], ["Co", "2h", 0.5, 0.5, 0.3014], ["Al", "2g", 0, 0, 0.1986], ["Al", "2g", 0, 0, 0.4001]], "relaxed_in": "r²SCAN", "starting_structure": "a calculated one from the Alexandria database"}, "values": {"sites": {"Mn": {"Vzz_1e21_V_per_m2": 0.75, "asymmetry": 0.0, "isotope": "55Mn", "quadrupole_coupling_size_MHz": 5.97, "highest_NQR_line_MHz": 1.79}, "Co1": {"Vzz_1e21_V_per_m2": -1.13, "asymmetry": 0.0, "isotope": "59Co", "quadrupole_coupling_size_MHz": 11.5, "highest_NQR_line_MHz": 2.45}, "Co2": {"Vzz_1e21_V_per_m2": 1.52, "asymmetry": 0.0, "isotope": "59Co", "quadrupole_coupling_size_MHz": 15.5, "highest_NQR_line_MHz": 3.31}, "Co3": {"Vzz_1e21_V_per_m2": -1.22, "asymmetry": 0.0, "isotope": "59Co", "quadrupole_coupling_size_MHz": 12.4, "highest_NQR_line_MHz": 2.67}, "Al1": {"Vzz_1e21_V_per_m2": -0.1, "asymmetry": 0.0, "Vzz_axis": "along c", "isotope": "27Al", "quadrupole_coupling_size_MHz": 0.37, "highest_NQR_line_MHz": 0.111}, "Al2": {"Vzz_1e21_V_per_m2": 0.08, "asymmetry": 0.0, "Vzz_axis": "along c", "isotope": "27Al", "quadrupole_coupling_size_MHz": 0.289, "highest_NQR_line_MHz": 0.087}}}, "ground_state": {"method": "r²SCAN", "program": "dft", "energy_above_hull_meV_per_atom": 16, "magnetic_order": "ferrimagnetic", "kind_of_order_is_decided_in_this_method": false}, "notes_on_the_results": {"notes": ["By Löwdin's projections, Al1's p orbital along the axis of Vzz holds 0.88 electrons, and the two across it 0.82 each on average; Al2's p orbital along the axis of Vzz holds 0.80 electrons, and the two across it 0.80 each on average. These counts move charge from anions to cations, so they compare only between sites with like neighbours, and to about 0.03 electron. In our tests an imbalance of under 0.2 electron followed the gradient poorly.", "At Mn, Co1, Co2 and Co3, a coarser mesh of k-points may change the gradient by up to a quarter, or by 0.04 × 10²¹ V/m² where it is small.", "The remaining notes are on the crystal's structure and ground state.", "The magnetic order is undecided, since the lowest states are too close to rank with confidence."]}, "run_times": {"this_property": ["r²SCAN single point with electric field gradients, 2 runs (10 atoms, spin-polarised): 56 s (1,536 k-points) and 89 s (3,200 k-points) on 16 vCPUs (AMD EPYC).", "r²SCAN single point (10 atoms, 784 k-points, spin-polarised): 95 s on 4 vCPUs (AMD EPYC).", "Together these used 45 vCPU-minutes."]}}